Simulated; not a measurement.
{"formula": "CsRbNaBP2", "space_group": "C2/m", "property": "effective masses", "method": {"name": "r²SCAN+rVV10 without spin–orbit coupling or phonons, as the bare bands' conductivity masses, averaged over each edge's carriers at 300 K", "program": "The DFT code and BoltzTraP2 26.3.1", "known_error": "In our tests against HSE06 with spin–orbit coupling, r²SCAN's mean masses were 8% off for the electrons of 12 semiconductors and 13% off for the holes of nine, which were mostly too light."}, "notes": ["A carrier's mass is the harmonic mean over directions.", "The distance to the next band is the least at one k-point, among the states within 0.1 eV of the edge.", "Coordinates of k are in the reciprocal axes of the conventional cell.", "The remaining notes are on the crystal's structure and ground state.", "The gap in r²SCAN+rVV10 is typically 20 to 30% too narrow, by our tests."], "values": {"electron_mass_mₑ": 0.65, "electron_masses_by_direction_mₑ": {"at 2° from the normal to the bc plane": 0.4, "at 2° from c": 0.85, "along b": 1.0}, "electron_density_of_states_mass_mₑ": 1.1, "effective_density_of_conduction_states_at_300_K_per_cm3": 2.8e+19, "conduction_bottom_at": "zone-boundary point k = (0.5, 0.5, 0)", "distance_to_the_next_conduction_band_eV": 0.31, "hole_mass_mₑ": 2.6, "hole_masses_by_direction_mₑ": {"along b": 1.2, "at 7° from [101]": 3.4, "at 8° from [10−1]": 15}, "hole_density_of_states_mass_mₑ": 3.0, "effective_density_of_valence_states_at_300_K_per_cm3": 1.3e+20, "valence_top_at": "zone-boundary point k = (1, 0, 0)", "distance_to_the_next_valence_band_eV": 0.1}, "structure": {"cell": {"a": 12.699, "b": 5.161, "c": 12.533, "beta": 118.58}, "sites": [["Cs", "4i", 0.3102, 0, 0.4065], ["Rb", "4i", 0.4983, 0, 0.8286], ["Na", "4i", 0.2162, 0, 0.8748], ["B", "2a", 0, 0, 0], ["B", "2c", 0, 0, 0.5], ["P", "4i", -0.0011, 0, 0.3582], ["P", "4i", 0.1591, 0, 0.0765]], "relaxed_in": "r²SCAN+rVV10", "starting_structure": "a calculated one from the Open Quantum Materials Database"}, "ground_state": {"method": "r²SCAN+rVV10", "program": "dft", "energy_above_hull_meV_per_atom": 6, "magnetic_order": "none"}, "run_times": {"this_property": ["r²SCAN+rVV10 single point with band energies, 5 runs (12 atoms, 30 k-points): from 8 s (bands at 57 k-points) to 42 s (bands at 320 k-points) on 16 vCPUs (Intel Xeon), summing to 1.8 min.", "BoltzTraP2, band interpolation and Boltzmann transport (12 atoms, 6 bands, 574 irreducible k-points): 9 s on 4 vCPUs (AMD EPYC).", "Together these used 29 vCPU-minutes."]}}